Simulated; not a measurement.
{"formula": "BaAg2O2", "space_group": "I4_1/amd", "property": "point defect", "of": {"defect": "Ag on Ba's site"}, "method": {"name": "DD-RSH-CAM supercell at one k-point, with the atoms held where r²SCAN left them after a search in PBEsol, and corrected for its size", "program": "VASP 6.6.1, with our DFT code for the band gap and the permittivities, and pydefect 0.10.1 for the correction"}, "notes": ["Charges from +1 to −3 were calculated, in a supercell of 50 atoms whose images lie 10.7 Å apart. There, at one mean-value k-point, away from Γ, VASP relaxed 18 defect structures with PBEsol, and then, with r²SCAN, the best at each charge that the defect held. A relaxation stops, often at its first step in the second functional, once it is predicted to gain under 4 meV more in the first or 8 meV in the second, and that gain is counted. One that runs out of steps may have up to 50 meV left. The size correction (after Kumagai and Oba) uses a static permittivity of 10.4 to 19.9 by axis.", "Where Ag has a partly filled d or f shell, its levels are less sure, since its structures and spins come from semilocal functionals, and a hybrid too can misplace such a shell.", "Each charge's spin was chosen at a k-point that splits degenerate levels, and in PBEsol unless another came close there, so a higher one may be the true one. Only the nearest neighbours are listed, so longer bonds may be left out.", "The remaining notes are on the crystal's structure and ground state.", "r²SCAN puts Cu's and Ag's filled d levels too high, so such a compound's gap is typically 0.8 to 1.5 eV too narrow, and can close."], "caution": "Some of these results are doubtful; see the notes after them.", "values": {"host_band_gap_eV": 3.76, "stable_charges": null, "transition_levels": [{"charges": "+1/-1", "above_valence_band_eV": null, "below_conduction_band_eV": null}, {"charges": "-1/-2", "above_valence_band_eV": 3.33, "below_conduction_band_eV": 0.43}, {"charges": "-2/-3", "above_valence_band_eV": 3.4, "below_conduction_band_eV": 0.36}]}, "structure": {"origin_choice": 2, "cell": {"a": 5.856, "c": 10.813}, "sites": [["Ag", "8c", 0, 0, 0], ["Ba", "4b", 0, 0.25, 0.375], ["O", "8e", 0, 0.25, 0.1363]], "relaxed_in": "r²SCAN", "starting_structure": "a calculated one from the Materials Project"}, "ground_state": {"method": "r²SCAN", "program": "our DFT code", "energy_above_hull_meV_per_atom": 17, "magnetic_order": "none"}, "notes_on_the_results": {"notes": ["VASP then ran DD-RSH-CAM on five of the defect's structures and on the perfect cell, with the atoms held. Those are the states that were stable in r²SCAN or might become so, with any other spin that lay lowest in PBEsol but that neither of the two could hold, and the hybrid hasn't tested any other charge. The valence-band top is the perfect cell's highest level, moved by r²SCAN's step from its k-point to the true top, and the gap of 3.8 eV is DD-RSH-CAM's by our DFT code. DD-RSH-CAM's share of exact exchange falls from 100% at short range to 18% at long range, which is the inverse of the crystal's electronic permittivity, and is half way between at 0.4 Å.", "As the Fermi level rises through the gap, the defect's charge seems to go from +1 to −1, then −2, then −3. (+1/−1) isn't settled: at a charge of 0, its hole might trap itself in so polar a crystal, and no distortion that would trap it was calculated. Whatever that state's energy, the charges +1 and −1 cross 0.15 eV above the valence-band top and 3.61 eV below the conduction-band bottom, so the acceptor level is at least that deep. The charge of +1 may not be stable at all, since the state at a charge of 0 may lie lower. (−1/−2) lies 3.33 eV above the valence-band top and 0.43 eV below the conduction-band bottom. (−2/−3) lies 3.40 eV above the valence-band top and 0.36 eV below the conduction-band bottom.", "Counting from the valence-band top, the study from r²SCAN's energies, in HSE06's gap of 3.1 eV, has (0/−1) not settled; (−1/−3) at 2.89 eV. That puts (−1/−3) 0.17 eV below HSE06's conduction-band bottom.", "At a charge of −1, it has 2 O at 2.22 Å, where Ba had 6 O at 2.58 to 2.93 Å (of which 4 O are now 3.35 to 3.38 Å away). At a charge of −2, with one unpaired electron and 49% of the atoms' spin on one Ag and one O, it has 4 O at 2.78 to 3.22 Å and 3 Ag at 2.94 to 3.26 Å, where Ba had 6 O at 2.58 to 2.93 Å (of which 2 O are now 3.73 to 3.90 Å away), and lies 0.6 Å off the site. At a charge of −3, it has 6 Ag at 2.86 to 3.70 Å, 4 O at 2.92 to 3.38 Å and 4 Ba at 3.52 to 3.91 Å, where Ba had 6 O at 2.58 to 2.93 Å, 3 Ag at 3.54 Å and 2 Ba at 3.99 Å (of which 2 O are now 3.74 to 3.82 Å away), and lies 0.5 Å off the site, and 2 O atoms have moved 0.7 to 0.8 Å away from the defect's site. At a charge of +1, it has 5 O at 2.27 to 3.12 Å, where Ba had 6 O at 2.58 to 2.93 Å (of which 1 O is now 3.62 Å away), and lies 0.8 Å off the site, and 2 O atoms have moved 1.1 to 1.3 Å towards the defect's site, and two O have formed a bond of 1.55 Å.", "At a charge of +1, DD-RSH-CAM leaves a force of 1.5 eV/Å, net of any in the perfect cell, on an atom, so that state might gain up to some tenths of an eV by relaxing.", "The charge −2 is stable by only 0.03 eV, which is within this method's error, so it may not be stable at all. In our tests on nine oxides of Zn, Cd or main-group metals, DD-RSH-CAM's gap was always wider than the measured one, by 0.7 eV on average. So this gap may be too wide, and levels may lie nearer one edge or both than is given."], "on_the_method": {"known_error": "This sort of defect wasn't checked systematically, but donors' levels deeper than 0.1 eV were 0.4 eV from measured ones on average, and anion vacancies' 0.2 eV."}}, "run_times": {"this_property": ["Our DFT code, r²SCAN DFPT permittivity and Born charges with their ground state (10 atoms, 75 k-points, further k-points of its own for the field's response): 62 s on 4 vCPUs (Intel Xeon Platinum 8488C).", "Our DFT code, RPA@r²SCAN dielectric matrix at one q-point with its ground state (10 atoms, 4 k-points, 773 empty bands, 150 eV screening cutoff): 10 s on 16 vCPUs (AMD EPYC).", "Our DFT code, DD-RSH-CAM single point (10 atoms, 75 k-points): 26 s on 16 vCPUs (AMD EPYC).", "Our DFT code, r²SCAN single point (10 atoms, 75 k-points): 5 s on 4 vCPUs (Intel Xeon Platinum 8488C).", "Our DFT code, HSE06 single point (10 atoms, 75 k-points): 20 s on 16 vCPUs (AMD EPYC).", "Our DFT code, r²SCAN single point with band energies (10 atoms, 5×5×5 k-mesh, bands at 4 k-points): 8 s on 4 vCPUs (AMD EPYC).", "Our DFT code, r²SCAN DFPT Γ-point phonons, permittivity and Born charges with their ground state (10 atoms, 75 k-points, further k-points of its own for the field's response): 18 s on 16 vCPUs (AMD EPYC).", "pydefect, finite-size charge corrections, 32 runs: 2 to 3 s each on 4 vCPUs, summing to 83 s.", "Its runs, timed or not, include those on the perfect crystal, and the semilocal search for the defect's structures."]}}